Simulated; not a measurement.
{"formula": "CaPt2Au10", "space_group": "Fmmm", "property": "electric field gradients and quadrupole couplings", "method": {"name": "r²SCAN", "program": "dft", "known_error": "These runs use's own PAW data, which differ from the ground state's."}, "notes": ["The gradients are for atoms at rest. Vzz is the tensor's principal value of largest size. A coupling is the size of eQVzz/h, for the isotope's tabulated quadrupole moment Q (Stone, IAEA, INDC(NDS)-0833, 2021). A site's number counts its element's sites in the structure's order.", "Spin–orbit coupling is left out, which can move the gradients at and beside Pt and Au. In our tests it moved some heavy elements' by next to nothing, and Bi's in Bi₂Se₃ by over half.", "We haven't compared a gradient at Pt with measurement, so the known error doesn't cover it."], "caution": "Some of these results are doubtful; see the notes after them.", "structure": {"cell": {"a": 5.738, "b": 13.019, "c": 13.085}, "sites": [["Ca", "4a", 0, 0, 0], ["Pt", "8d", 0.25, 0, 0.25], ["Au", "8e", 0.25, 0.25, 0], ["Au", "16m", 0, 0.1086, 0.3901], ["Au", "16m", 0, 0.1667, 0.1708]], "relaxed_in": "r²SCAN", "starting_structure": "a calculated one from the Alexandria database"}, "values": {"sites": {"Ca": {"Vzz_1e21_V_per_m2": 1.46, "asymmetry": 0.68, "isotope": "43Ca", "quadrupole_coupling_size_MHz": 1.44, "highest_NQR_line_MHz": 0.293}, "Pt": {"Vzz_1e21_V_per_m2": -17.3, "asymmetry": 0.33}, "Au1": {"Vzz_1e21_V_per_m2": -16.7, "asymmetry": 0.87, "Vzz_axis": "at 39° to its shortest bond (to Au)", "isotope": "197Au", "quadrupole_coupling_size_MHz": 220, "highest_NQR_line_MHz": 123}, "Au2": {"Vzz_1e21_V_per_m2": -24.7, "asymmetry": 0.22, "Vzz_axis": "at 32° to its shortest bond (to Pt)", "isotope": "197Au", "quadrupole_coupling_size_MHz": 327, "highest_NQR_line_MHz": 165}, "Au3": {"Vzz_1e21_V_per_m2": -16.6, "asymmetry": 0.95, "Vzz_axis": "at 34° to its shortest bond (to Pt)", "isotope": "197Au", "quadrupole_coupling_size_MHz": 220, "highest_NQR_line_MHz": 125}}}, "ground_state": {"method": "r²SCAN", "program": "dft", "energy_above_hull_meV_per_atom": 38, "magnetic_order": "none"}, "notes_on_the_results": {"notes": ["By Löwdin's projections in the DFT code, Au1's d orbitals hold 9.72 electrons, and dxy + dx²−y² − (dxz + dyz)/2 − dz² is +0.03, with z along the axis of Vzz; Au2's d orbitals hold 9.74 electrons, and dxy + dx²−y² − (dxz + dyz)/2 − dz² is +0.05, with z along the axis of Vzz; Au3's d orbitals hold 9.78 electrons, and dxy + dx²−y² − (dxz + dyz)/2 − dz² is +0.04, with z along the axis of Vzz. These counts move charge from anions to cations, so they compare only between sites with like neighbours, and to about 0.03 electron. A positive imbalance makes Vzz more positive, but uneven p orbitals, which aren't counted, often outweigh it.", "The gradient at Pt is what is left of large parts that cancel.", "The gradient at Au1, Au2 and Au3 is less sure than the known error says. Those of linear gold(I) were 11 to 38% too small, and those of square-planar gold(III) up to 1.9 mm/s off, most of all where the measured one is near zero.", "At Ca and Pt, a coarser mesh of k-points may change the gradient by up to a quarter, or by 0.04 × 10²¹ V/m² where it is small.", "Where the asymmetry is near 1, Vzz's sign and axis say little."]}, "run_times": {"this_property": ["r²SCAN single point with electric field gradients (13 atoms, 768 k-points): 2.6 min on 4 vCPUs (Intel Xeon).", "r²SCAN single point with electric field gradients on a coarser k-mesh as a check (13 atoms, 360 k-points): 43 s on 4 vCPUs (Intel Xeon).", "r²SCAN single point (13 atoms, 360 k-points): 25 s on 16 vCPUs (Intel Xeon).", "Together these used 20 vCPU-minutes."]}}